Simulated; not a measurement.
{"formula": "Cs3AsCl6", "space_group": "P2_1/c", "property": "effective masses", "method": {"name": "r²SCAN+rVV10 without spin–orbit coupling or phonons, as the bare bands' conductivity masses, averaged over each edge's carriers at 300 K", "program": "The DFT code and BoltzTraP2 26.3.1", "known_error": "In our tests against HSE06 with spin–orbit coupling, r²SCAN's mean masses were 8% off for the electrons of 12 semiconductors and 13% off for the holes of nine, which were mostly too light."}, "notes": ["A carrier's mass is the harmonic mean over directions.", "The distance to the next band is the least at one k-point, among the states within 0.1 eV of the edge.", "Spin–orbit coupling splits a degenerate valence top, and can make the holes' density-of-states mass lighter.", "Coordinates of k are in the reciprocal axes of the conventional cell.", "The remaining notes are on the crystal's structure and ground state.", "The gap of a halide in r²SCAN+rVV10 is typically 25 to 35% too narrow, by our tests."], "caution": "The crystal's structure or ground state is in some doubt; see the notes after the results.", "values": {"electron_mass_mₑ": 1.8, "electron_masses_by_direction_mₑ": {"along b": 1.2, "along a": 1.5, "normal to the ab plane": 5.9}, "electron_density_of_states_mass_mₑ": 4.2, "effective_density_of_conduction_states_at_300_K_per_cm3": 2.2e+20, "conduction_bottom_at": "zone-boundary point k = (0.5, 0, −1)", "distance_to_the_next_conduction_band_eV": 0.0, "hole_mass_mₑ": 2.1, "hole_masses_by_direction_mₑ": {"normal to the ab plane": 1.9, "along b": 2.2, "along a": 2.4}, "hole_density_of_states_mass_mₑ": 3.0, "effective_density_of_valence_states_at_300_K_per_cm3": 1.3e+20, "valence_top_at": "zone-boundary point k = (0, 0.5, 0.5)", "distance_to_the_next_valence_band_eV": 0.0}, "structure": {"cell": {"a": 7.522, "b": 8.292, "c": 13.58, "beta": 123.99}, "sites": [["Cs", "2a", 0, 0, 0], ["Cs", "4e", 0.2823, 0.0742, 0.7532], ["As", "2d", 0.5, 0, 0.5], ["Cl", "4e", 0.2035, 0.0251, 0.2855], ["Cl", "4e", 0.2546, 0.6541, 0.0358], ["Cl", "4e", 0.3947, 0.2371, 0.0459]], "relaxed_in": "r²SCAN+rVV10", "starting_structure": "a calculated one from the Alexandria database"}, "ground_state": {"method": "r²SCAN+rVV10", "program": "dft", "energy_above_hull_meV_per_atom": 64, "magnetic_order": "none"}, "notes_on_the_results": {"notes": ["Two bands meet at the conduction bottom, to within 5 meV.", "Two bands meet at the valence top, to within 5 meV.", "The remaining notes are on the crystal's structure and ground state.", "Learned potentials relaxed some other structures of this formula and put them higher, and DFT didn't calculate them, so one may still be lower."]}, "run_times": {"this_property": ["r²SCAN+rVV10 single point with band energies, 6 runs (20 atoms, 18 k-points): from 17 s (bands at 25 k-points) to 98 s (bands at 320 k-points) on 16 vCPUs (Intel Xeon), summing to 5.6 min.", "BoltzTraP2, band interpolation and Boltzmann transport (20 atoms, 8 bands, 559 irreducible k-points): 10 s on 4 vCPUs (AMD EPYC).", "Together these used 90 vCPU-minutes."]}}